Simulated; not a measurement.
{"formula": "Pb3ZrTi2O9", "space_group": "Pmm2", "property": "surface energy and band edges", "of": {"face": "(0 0 1)", "terminations": ["half a plane of Pb, with 6 O at 1.53 Å beneath it as cut", "half a plane of Pb, with O at 0.48 Å beneath it as cut"]}, "method": {"name": "r²SCAN on a slab", "program": "dft"}, "notes": ["The cut leaves half of one plane on each side, and a face that ends in a whole plane can have very different values.", "The cut breaks 21.4 Pb–O (2.47 to 2.84 Å) and 2.1 Zr–O (2.41 Å) bonds per nm², besides 4.3 Pb–O (2.90 Å) contacts, for the two new faces together.", "The slab's two sides differ, so its energy and stress are their means, and any pair of numbers is in the order of the terminations.", "The slab is bare and stoichiometric. A learned potential (PET-OMat) chose its cut.", "The values leave out spin–orbit coupling.", "The remaining notes are on the crystal's structure and ground state.", "The gap in r²SCAN is typically 20 to 30% too narrow, by our tests."], "caution": "Some of these results are doubtful; see the notes after them.", "structure": {"cell": {"a": 3.965, "b": 11.792, "c": 4.367}, "sites": [["Pb", "1a", 0, 0, 0], ["Pb", "2g", 0, 0.3251, 0.0011], ["Zr", "1d", 0.5, 0.5, 0.5586], ["Ti", "2h", 0.5, 0.1622, 0.5511], ["O", "1b", 0, 0.5, 0.6613], ["O", "1c", 0.5, 0, 0.6529], ["O", "1d", 0.5, 0.5, 0.1114], ["O", "2g", 0, 0.1625, 0.6438], ["O", "2h", 0.5, 0.163, 0.1517], ["O", "2h", 0.5, 0.3231, 0.6486]], "relaxed_in": "r²SCAN", "starting_structure": "a calculated one from the Materials Project", "slab": {"atoms": 150, "thickness_A": 21.8, "surface_cell": {"a": 3.97, "b": 23.58, "gamma": 90.0}}}, "values": {"mean_surface_energy_J_per_m2": null, "ionisation_energy_eV": null, "electron_affinity_eV": null}, "ground_state": {"method": "r²SCAN", "program": "dft", "energy_above_hull_meV_per_atom": 23, "magnetic_order": "none"}, "notes_on_the_results": {"notes": ["As cut, the slab has an electric field inside, from a polar cut or from charge that passes between its sides, and it wasn't relaxed. Another termination of this face needn't have one. Such a field tilts a slab's levels, and makes its energy depend on its thickness. So its figures are unreliable, and none is given as a value."], "on_the_method": {"known_error": "None applies, since it gives no value."}}, "run_times": {"this_property": ["The learned potential PET-OMat, first guess at the structure, which DFT may not use (15 atoms): 14 s on 4 vCPUs (AMD EPYC).", "The learned potential PET-OMat, screening and relaxations of candidate slabs, 4 runs (at most 128 atoms): from 60 s (1 face) to 11 min (12 faces) on 16 vCPUs, summing to 17 min.", "r²SCAN single point, 10 runs (cell with vacuum): from 19 s (45 atoms, 10 k-points) to 2.2 min (150 atoms, 6 k-points) on 16 vCPUs (AMD EPYC), summing to 8.7 min.", "r²SCAN single point, 10 runs: from 15 s (15 atoms, 90 k-points) to 47 s (45 atoms, 6 k-points, cell with vacuum) on 4 vCPUs (AMD EPYC), summing to 4.7 min.", "r²SCAN relaxation in a fixed cell, 8 runs (cell with vacuum): from 12 s (15 atoms, 20 k-points, 7 steps) to 5.8 min (150 atoms, 4 k-points, 16 steps) on 16 vCPUs (AMD EPYC), summing to 13 min.", "r²SCAN single point with band energies, 4 runs (cell with vacuum): from 36 s (30 atoms, 30 k-points, bands at 39 k-points) to 5.6 min (150 atoms, 6 k-points, bands at 14 k-points) on 16 vCPUs (AMD EPYC), summing to 9.3 min.", "r²SCAN single point with band energies, 2 runs (15 atoms, bands at 1 k-point): 11 s (36 k-points) and 16 s (50 k-points) on 4 vCPUs (AMD EPYC).", "HSE06 single point with band energies (15 atoms, 50 k-points, bands at 5 k-points): 18 s on 16 vCPUs (AMD EPYC 9R45).", "HSE06 single point, 3 runs (cell with vacuum): from 69 s (15 atoms, 12 k-points) to 15 min (45 atoms, 6 k-points) on 16 vCPUs (AMD EPYC), summing to 21 min.", "HSE06 single point (90 atoms, 2 k-points, cell with vacuum): 45 min on 32 vCPUs (AMD EPYC).", "Together these used 43 vCPU-hours.", "These runs were for 5 cuts of its faces together."]}}